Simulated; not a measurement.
{"formula": "Cs2PdSe8", "space_group": "I4_1/acd", "property": "Bader charges", "method": {"name": "r²SCAN+rVV10, with Bader's analysis of the density", "program": "our DFT code", "known_error": "In our tests on over 100 crystals, our DFT code's and VASP's mean charges of an element differed by 0.01 e in the median, and by about 0.3 e at most, in perchlorates, where our DFT code's match a calculation with all the electrons."}, "notes": ["Sites are numbered by element in the order of the structure's list, and are given only where an element's atoms differ by 0.05 e or more.", "A Bader charge is not an oxidation state: in a salt it's usually smaller, and in an alloy it also counts how the atoms share the space.", "Our own script averages the atoms' charges, and gives any maximum of the density on a bond between two like atoms of a non-metal or metalloid to those atoms.", "The remaining notes are on the crystal's structure and ground state.", "The gap in r²SCAN+rVV10 is typically 20 to 30% too narrow, by our tests."], "structure": {"origin_choice": 2, "cell": {"a": 15.015, "c": 12.819}, "sites": [["Cs", "16f", 0.1164, 0.3664, 0.125], ["Pd", "8a", 0, 0.25, 0.375], ["Se", "32g", 0.0295, 0.0902, 0.8856], ["Se", "32g", 0.0953, 0.0031, 0.343]], "relaxed_in": "r²SCAN+rVV10", "starting_structure": "a calculated one from the Materials Project"}, "values": {"mean_charges_e": {"Cs": 0.82, "Pd": 0.08, "Se": -0.21}, "charges_of_unlike_sites_e": {"Se1": -0.32, "Se2": -0.11}, "mean_basin_volumes_Å3": {"Cs": 39.1, "Pd": 24.4, "Se": 31.4}}, "ground_state": {"method": "r²SCAN+rVV10", "program": "our DFT code", "energy_above_hull_meV_per_atom": 0, "magnetic_order": "none"}, "notes_on_the_results": {"notes": ["The basins leave out 2% of the cell, where the density is under 0.001 electrons per bohr³."]}, "run_times": {"this_property": ["Our DFT code, r²SCAN+rVV10 single point with Bader charges (44 atoms, 3×3×3 k-mesh): 34 s on 16 vCPUs (AMD EPYC)."]}}